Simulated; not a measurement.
{"formula": "BaNiSe2", "space_group": "P4/nmm", "property": "orbital make-up of the electronic states", "method": {"name": "r²SCAN, with Löwdin's projections of the states", "program": "our DFT code", "known_error": "In our tests on 61 crystals, our DFT code and VASP agreed within 0.05 eV on a centre and 1 point on a share nine times in ten, but another choice of orbitals often changes a share by 10 to 60% of itself, and typically moves a centre by 0.1 eV, or by 0.3 for an early metal's d and 0.7 for a metal's p."}, "notes": ["Our DFT code projects the states on free atoms' orbitals, made orthogonal by Löwdin's method, and our own script averages over energy, so counts and shares are approximate.", "A shell's centre is the mean energy of the middle 80% of its filled states, over all its element's atoms, and its marks are the means around their 10% and 90% points. Its count includes its share of the bonds, so a formally empty shell has one too.", "Energies are from the Fermi level, and states are counted down to −12 eV, or −17 for Ba 5p and Se 4p. A shell may have gaps between its marks, so its centre is a mean and needn't be a level. Weight in a distant band can pull a mark far out, and the centre too.", "Densities of states are of both spins, and are converged to about 5%, except beside narrow peaks and in dips. Those at the Fermi level are averaged over about 0.1 eV, so beside a steep edge they take in its tail.", "The rest of the states lies in shells that aren't named, such as most elements' outer s, or in no orbital, as between the atoms. Most metals' empty p shells aren't projected on, so their neighbours' counts and shares take in part of that weight.", "The empty d shell of Ba is projected on for the shares, and not for the counts.", "The d shell of Ba is wide enough to take in part of the neighbours' states, so its weight at the Fermi level can be too high.", "These states are calculated without spin–orbit coupling, which would split Ba 5p and Se 4p.", "The remaining notes are on the crystal's structure and ground state.", "Without a U, r²SCAN can turn an insulating sulfide or selenide with moments into a metal, as r²SCAN did GaV₄S₈ in our tests, though most such metals had no gap in HSE06 either.", "r²SCAN can give a metal moments that are too large, or that the real one lacks, and can choose the wrong order."], "caution": "The crystal's structure or ground state is in some doubt; see the notes after the results.", "values": {"filled_shells": {"Ba 5p": {"electrons_per_atom": 6.0, "centre_eV": -13.11, "lower_mark_eV": -13.7, "upper_mark_eV": -12.2}, "Ni 3d": {"electrons_per_atom": 8.7, "centre_eV": -2.29, "lower_mark_eV": -4.1, "upper_mark_eV": -0.8}, "Se 4p": {"electrons_per_atom": 5.0, "centre_eV": -2.88, "lower_mark_eV": -5.5, "upper_mark_eV": -0.9}}, "states_at_the_fermi_level_per_eV_per_atom": 0.26, "mean_states_per_eV_per_atom_in_ranges_from_the_fermi_level": {"−1.5 to 0 eV": 0.72, "−0.3 to 0 eV": 0.29, "0 to 0.3 eV": 0.35, "0 to 1.5 eV": 0.3}, "shares_at_the_fermi_level_percent": {"Ni 3d": 48, "Se 4p": 43, "Ba 5d": 4, "the rest": 4}, "states_at_the_fermi_level_per_eV_per_atom_of_its_element": {"Ba 5d": 0.042, "Ni 3d": 0.49, "Se 4p": 0.22}}, "structure": {"origin_choice": 2, "cell": {"a": 4.659, "c": 9.276}, "sites": [["Ba", "2c", 0.25, 0.25, 0.3014], ["Ni", "2c", 0.25, 0.25, 0.9136], ["Se", "2a", 0.75, 0.25, 0], ["Se", "2c", 0.25, 0.25, 0.6538]], "relaxed_in": "r²SCAN", "starting_structure": "a calculated one from the Open Quantum Materials Database"}, "ground_state": {"method": "r²SCAN", "program": "our DFT code", "energy_above_hull_meV_per_atom": 35, "magnetic_order": "antiferromagnetic"}, "notes_on_the_results": {"notes": ["Within 1.5 eV of the Fermi level the density of states, per eV and atom and averaged over about 0.1 eV, is highest (1.18) at the lower end of that range. Within 1.5 eV of the Fermi level it is lowest (0.16) at +0.95 eV.", "The remaining notes are on the crystal's structure and ground state.", "In its magnetic order, a distortion strains the crystal by up to 0.3%, which is averaged out in the structure that is given."]}, "run_times": {"this_property": ["Our DFT code, r²SCAN single point with density of states, 2 runs (16 atoms, 144 k-points, 700-point k-mesh for the density of states, spin-polarised): 88 to 89 s each on 16 vCPUs (AMD EPYC).", "Of these, the runs added for the analysis of the shells (methods run: r²SCAN) used 24 vCPU-minutes.", "Of these, the runs added for the analysis of the Fermi level (methods run: r²SCAN) used 23 vCPU-minutes.", "A calculation may also rest on runs that weren't added for it."]}}